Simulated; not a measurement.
{"formula": "Sb2AsSe2", "space_group": "C2/m", "property": "vacancy", "of": {"defect": "Se vacancy", "site": ["Se", "4i", 0.328, 0, 0.4207], "charge": 0}, "method": {"name": "r²SCAN+rVV10 supercell, relaxed in a fixed cell", "program": "dft", "known_error": "In 25 pure metals the vacancy's energy was 0.3 eV from the measured one on average and up to 1.1 eV off, and five vacancies other than O's in compounds with a gap were 0.2 to 1.1 eV too low; no alloy or metallic compound was checked, and of magnetic compounds only two oxides, whose O vacancies were 0.3 and 0.9 eV too high."}, "notes": ["It is in a supercell of 60 atoms that repeats every 11.1 Å.", "In the compound the chemical potential of Se is at most its element's, and wherever it is lower, the vacancy costs less by as much.", "Only the neutral defect was calculated, though in a crystal with a gap a charged one may cost less.", "An element's sites are numbered in the order in which the structure lists them.", "The values leave out spin–orbit coupling."], "caution": "The crystal's structure or ground state is in some doubt; see the notes after the results.", "structure": {"cell": {"a": 11.144, "b": 4.035, "c": 12.978, "beta": 114.29}, "sites": [["Sb", "4i", 0.0875, 0, 0.3982], ["Sb", "4i", 0.288, 0, 0.837], ["As", "4i", 0.1145, 0, 0.0117], ["Se", "4i", 0.328, 0, 0.4207], ["Se", "4i", 0.4805, 0, 0.77]], "relaxed_in": "r²SCAN+rVV10", "starting_structure": "a calculated one, made by putting other elements into a structure from the Materials Project or the Crystallography Open Database and relaxing it with the learned potential PET-OMat"}, "values": {"formation_energy_with_its_atom_put_in_its_element_eV": 1.47, "the_same_with_no_atom_moved_eV": 1.88, "element_as": "trigonal Se (space group P3_121)", "change_of_net_moment_muB": 0.0}, "ground_state": {"method": "r²SCAN+rVV10", "program": "dft", "energy_above_hull_meV_per_atom": 0, "magnetic_order": "none"}, "notes_on_the_results": {"notes": ["Of the sites that DFT relaxed, the cheapest is Se1.", "Relaxing moves the nearest atoms: 3 Sb by between 0.40 Å inwards and 0.02 Å outwards. The distances that shorten by 0.4 Å or more, to under 3.6 Å, are 2 Sb–Sb from 4.04 to 3.60 Å.", "The crystal's gap in r²SCAN+rVV10 is 0.11 eV, and the vacancy leaves no level deep in it, and no free electrons or holes. Its filled levels lie in the valence band or near it, so any electrons that it frees lie that low, which doesn't rule out a deep donor.", "A learned potential (PET-OMat) gave DFT its first guesses, and found no other low minimum by pushing the atoms around this vacancy. From the undistorted crystal, DFT reached the same energy. Also relaxed: Se2 from a pushed guess, 0.15 eV higher (its largest move is Sb's 1.05 Å and its shortest new contact is Sb–Sb at 3.08 Å); Se2 from its first guess, 0.31 eV higher (its largest move is Sb's 0.50 Å).", "The remaining notes are on the crystal's structure and ground state.", "In r²SCAN+rVV10, a gap as narrow as this crystal's is often half the real one, or less."]}, "run_times": {"this_property": ["The learned potential PET-OMat, relaxations of a supercell with a vacancy (59 atoms, 2 defect positions): 36 s on 16 vCPUs (AMD EPYC).", "r²SCAN+rVV10 relaxation in a fixed cell, 4 runs (6 k-points): from 26 s (60 atoms, 6 steps) to 3.0 min (59 atoms, 8 steps) on 16 vCPUs, summing to 5.7 min.", "r²SCAN+rVV10 single point, 8 runs (59 atoms): from 42 s (6 k-points, spin-polarised) to 2.2 min (30 k-points) on 16 vCPUs (Intel Xeon), summing to 9.4 min.", "r²SCAN+rVV10 single point, 5 runs: from 7 s (10 atoms, 36 k-points) to 2.7 min (59 atoms, 6 k-points) on 4 vCPUs, summing to 7.9 min.", "r²SCAN+rVV10 single point, 2 runs (59 atoms, 6 k-points, spin-polarised): 5 s each on one H100 GPU.", "r²SCAN+rVV10 single point (59 atoms, 6 k-points, spin-polarised): 72 s on 16 vCPUs (Intel Xeon).", "r²SCAN+rVV10 relaxation in a fixed cell, 2 runs (59 atoms, 6 k-points): 2.9 min (9 steps) and 3.3 min (7 steps) on 4 vCPUs (Intel Xeon 6975P-C).", "Together these used 5.5 vCPU-hours and 9 s of an H100.", "Its runs, timed or not, include those on the perfect crystal, but not any shared ones behind its element's energy."]}}